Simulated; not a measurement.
{"formula": "Co6(P3O10)(P2O7)2", "space_group": "P2_1/m", "property": "relaxed structure and formation energy", "method": {"name": "r²SCAN+U (U = 2.3 eV on Co)", "program": "dft", "known_error": "On oxides and halides with a U in our tests, it missed measured formation enthalpies by 0.03 eV per atom and volumes by 1% on average. Its competing phases and elements may have used any of our builds. Put on one zero, their energies agreed within 0.13 meV per atom in nine of ten, but about one magnetic run in fifty ended in another state."}, "notes": ["The hull is built from a list of measured and predicted phases of these elements, in the same method. Most of those were relaxed by a learned potential and then loosely by DFT, which in a few left the potential's cell as it was.", "The energies of the metals with a U, and of O₂, F₂ and Cl₂, each have a shift that is fitted to measured formation enthalpies.", "The states at the Fermi level are averaged over about 0.1 eV.", "A label such as Co1 counts that element's sites, in the structure's order.", "The formation energy is relative to Co's fitted energy, black P (measured enthalpies usually start from red P or else from white P, which lies higher) and O₂'s fitted energy.", "Our list of phases has no other structure of this formula, so none was compared.", "The relaxed crystal is itself among the listed phases, one from the Materials Project.", "r²SCAN+U can choose the wrong magnetic order, or give one to a crystal that really has none."], "caution": "Some of these results are doubtful; see the notes after them.", "values": {"formation_energy_eV_per_atom": -2.118, "energy_above_hull_meV_per_atom": 11, "band_gap_eV": 0.0, "states_at_fermi_level_per_eV_per_atom": 0.16, "unenhanced_sommerfeld_coefficient_mJ_per_K2_per_mol_of_atoms": 0.38, "density_g_per_cm3": 3.74, "volume_Å3_per_atom": 11.46, "magnetic_order": "antiferromagnetic", "kind_of_order_is_decided_in_this_method": false, "net_moment_μB_per_formula_unit": 0.0, "dimensions_of_bonding": 3, "is_polar": false, "nearest_neighbours_Å": {"P–O": 1.49, "Co–O": 1.97}, "neighbours": {"Co1 and Co3": "6 O at 1.97 to 2.24 Å", "Co2": "5 O at 1.98 to 2.07 Å", "P1, P2, P3 and P4": "4 O at 1.49 to 1.61 Å", "O1, O2, O3, O5, O7, O8, O9 and O10": "1 P at 1.50 to 1.53 Å and 2 Co at 2.04 to 2.24 Å", "O4, O6 and O12": "1 P at 1.49 to 1.51 Å and 1 Co at 1.97 to 2.01 Å (P–O–Co 141 to 165°)", "O11 and O13": "2 P at 1.57 to 1.61 Å (136 to 138° apart)"}, "shortest_distances_of_other_pairs_Å": {"Co–Co": 3.07}, "lowest_mixture_of_other_formulas": [{"formula": "Co2P2O7", "space_group": "P2_1/c", "share_of_atoms": 0.743, "formation_energy_eV_per_atom": -2.133, "structure_is_from": "the Materials Project"}, {"formula": "CoP2O6", "space_group": "C2/c", "share_of_atoms": 0.243, "formation_energy_eV_per_atom": -2.231, "structure_is_from": "the Materials Project"}, {"formula": "O2", "share_of_atoms": 0.013}], "energy_above_that_mixture_meV_per_atom": 11}, "structure": {"cell": {"a": 5.28, "b": 26.49, "c": 6.336, "beta": 106.97}, "sites": [["Co", "4f", 0.1408, 0.1855, 0.278], ["Co", "4f", 0.2176, 0.0545, 0.689], ["Co", "4f", 0.1805, 0.5977, 0.0882], ["P", "2e", 0.571, 0.25, 0.1031], ["P", "4f", 0.2766, 0.1691, 0.81], ["P", "4f", 0.312, 0.025, 0.2058], ["P", "4f", 0.3076, 0.6082, 0.6291], ["O", "2e", 0.3706, 0.25, 0.2328], ["O", "2e", 0.8622, 0.25, 0.2214], ["O", "4f", 0.0872, 0.1649, 0.9515], ["O", "4f", 0.1543, 0.1929, 0.5901], ["O", "4f", 0.1416, 0.0482, 0.9896], ["O", "4f", 0.182, 0.0295, 0.3872], ["O", "4f", 0.1299, 0.5958, 0.3968], ["O", "4f", 0.1398, 0.6263, 0.775], ["O", "4f", 0.4219, 0.1194, 0.8016], ["O", "4f", 0.4, 0.5286, 0.1731], ["O", "4f", 0.4114, 0.5542, 0.7309], ["O", "4f", 0.4649, 0.1417, 0.3677], ["O", "4f", 0.5217, 0.2033, 0.9447]], "relaxed_in": "r²SCAN+U (U = 2.3 eV on Co)", "before_relaxation": {"source": "a calculated one from the Materials Project", "space_group": "P2_1/m", "cell": {"a": 5.262, "b": 26.546, "c": 6.424, "beta": 106.88}, "sites": [["Co", "4f", 0.1219, 0.1858, 0.2831], ["Co", "4f", 0.1826, 0.046, 0.6853], ["Co", "4f", 0.206, 0.5989, 0.0883], ["P", "2e", 0.5398, 0.25, 0.0975], ["P", "4f", 0.2471, 0.1676, 0.8065], ["P", "4f", 0.289, 0.0233, 0.2042], ["P", "4f", 0.3205, 0.6104, 0.6164], ["O", "2e", 0.3345, 0.25, 0.2242], ["O", "2e", 0.833, 0.25, 0.219], ["O", "4f", 0.0619, 0.1629, 0.9537], ["O", "4f", 0.1178, 0.1925, 0.591], ["O", "4f", 0.1214, 0.0479, 0.991], ["O", "4f", 0.1351, 0.0205, 0.3728], ["O", "4f", 0.1417, 0.5956, 0.3887], ["O", "4f", 0.1493, 0.6235, 0.768], ["O", "4f", 0.3959, 0.118, 0.7926], ["O", "4f", 0.4161, 0.5273, 0.1711], ["O", "4f", 0.4532, 0.5575, 0.707], ["O", "4f", 0.4726, 0.1494, 0.3844], ["O", "4f", 0.4937, 0.2028, 0.941]]}}, "notes_on_the_results": {"notes": ["DFT reaches this structure both by itself and after a learned potential has taken the relaxation's first steps. No distortion of lower symmetry was looked for, except any that an order of spins or orbitals brings, so the crystal may be unstable against one.", "Through its 6 O, Co1 shares edges with 2 Co, and corners with 6 P. Through its 5 O, Co2 shares edges with 2 Co, and corners with 5 P. Through its 6 O, Co3 shares edges with 3 Co, and corners with 6 P. Through its 4 O, P1 shares corners with 4 Co and 2 P (P–O–P 138°). Through their 4 O, P2 to P4 each share corners with 5 Co and 1 P (P–O–P 136 to 138°).", "The magnetic order is undecided, since the lowest states are too close to rank with confidence.", "Occupations of the d shells' natural orbitals, out of 1 for each spin, with U = 2.3 eV on Co: Co1, majority 1.00 × 3, 0.99 × 2 and minority 1.00, 0.79, 0.13, 0.10, 0.05; Co2, majority 1.00 × 3, 0.99 × 2 and minority 1.00, 0.95, 0.12, 0.08, 0.04; Co3, majority 1.00 × 4, 0.99 and minority 0.99, 0.95, 0.11, 0.09, 0.03.", "The electrons with a U may settle in several states, and this is the lowest that a search found in this cell.", "Its Fermi level lies about 0.1 eV below a gap of about 2.7 eV, with 2 holes between them for every 74 atoms. A functional without exact exchange, or a high symmetry, can spread out a carrier that the real crystal traps.", "The crystal comes out as a metal with its U, which suits insulators: a U favours moments, and an order of charges or orbitals that would open a gap can be missed."]}, "run_times": {"relaxation_and_ground_state": ["The learned potential PET-OMat, first guess at the structure, which DFT may not use (74 atoms): 23 s on 4 vCPUs (AMD EPYC).", "r²SCAN+U single point, 73 runs: from 35 s (74 atoms, 24 k-points, spin-polarised, light settings) to 17 min (148 atoms, 54 k-points, spin-polarised) on 16 vCPUs, summing to 2.7 h.", "r²SCAN+U search for the lowest filling of the orbitals, 3 runs (74 atoms, spin-polarised, light settings): from 5.9 min to 61 min (both of those: 9 k-points) on 16 vCPUs, summing to 2.1 h.", "r²SCAN+U relaxation, 5 runs (spin-polarised): from 1.8 min (74 atoms, 20 k-points, 9 steps) to 7.9 min (74 atoms, 48 k-points, 7 steps) on 16 vCPUs, summing to 30 min.", "r²SCAN+U single point with band energies (74 atoms, 108 k-points, bands at 113 k-points, spin-polarised): 6.3 min on 16 vCPUs (AMD EPYC).", "Together these used 87 vCPU-hours."]}}